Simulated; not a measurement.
{"formula": "VNi12Sb3", "space_group": "P4/mmm", "property": "relaxed structure and formation energy", "method": {"name": "r²SCAN", "program": "dft", "known_error": "On magnetic metals in our tests, it missed measured formation enthalpies by 0.08 eV per atom and volumes by 2% on average. Its competing phases and elements may have used any of our builds. Put on one zero, their energies agreed within 0.13 meV per atom in nine of ten, but about one magnetic run in fifty ended in another state."}, "notes": ["A learned potential took the relaxation's first steps, and DFT finished it. No distortion of lower symmetry was looked for, except any that an order of spins or orbitals brings, so the crystal may be unstable against one.", "The values with spin–orbit coupling rest on a further run, with no atom moved and the spins started along c. All the others leave it out.", "The hull is built from a list of measured and predicted phases of these elements, in the same method. Most of those were relaxed by a learned potential and then loosely by DFT, which in a few left the potential's cell as it was.", "In our tests the cohesive energies of 22 transition metals missed by 0.4 eV per atom on average, and a compound carries its elements' errors in proportion.", "The states at the Fermi level are averaged over about 0.1 eV.", "A label such as Ni1 counts that element's sites, in the structure's order.", "The formation energy is relative to bcc V, ferromagnetic fcc Ni and rhombohedral Sb.", "Our list of phases has no other structure of this formula, so none was compared."], "caution": "Some of these results are doubtful; see the notes after them.", "structure": {"cell": {"a": 3.658, "c": 14.554}, "sites": [["V", "1a", 0, 0, 0], ["Ni", "1c", 0.5, 0.5, 0], ["Ni", "1d", 0.5, 0.5, 0.5], ["Ni", "2h", 0.5, 0.5, 0.2432], ["Ni", "4i", 0, 0.5, 0.1127], ["Ni", "4i", 0, 0.5, 0.3718], ["Sb", "1b", 0, 0, 0.5], ["Sb", "2g", 0, 0, 0.2439]], "relaxed_in": "r²SCAN", "before_relaxation": {"source": "a calculated one from the Alexandria database", "space_group": "P4/mmm", "cell": {"a": 3.697, "c": 14.716}, "sites": [["V", "1a", 0, 0, 0], ["Ni", "1c", 0.5, 0.5, 0], ["Ni", "1d", 0.5, 0.5, 0.5], ["Ni", "2h", 0.5, 0.5, 0.2435], ["Ni", "4i", 0, 0.5, 0.1129], ["Ni", "4i", 0, 0.5, 0.3721], ["Sb", "1b", 0, 0, 0.5], ["Sb", "2g", 0, 0, 0.2444]]}}, "values": {"formation_energy_eV_per_atom": -0.109, "energy_above_hull_meV_per_atom": 42, "cohesive_energy_eV_per_atom": 4.37, "band_gap_eV": 0.0, "states_at_fermi_level_per_eV_per_atom": 0.76, "unenhanced_sommerfeld_coefficient_mJ_per_K2_per_mol_of_atoms": 1.8, "density_g_per_cm3": 9.56, "volume_Å3_per_atom": 12.17, "magnetic_order": "ferromagnetic", "kind_of_order_is_decided_in_this_method": false, "net_moment_μB_per_formula_unit": 1.53, "formation_energy_with_spin_orbit_eV_per_atom": -0.107, "band_gap_with_spin_orbit_eV": 0.0, "states_at_fermi_level_with_spin_orbit_per_eV_per_atom": 0.77, "dimensions_of_bonding": 3, "is_polar": false, "nearest_neighbours_Å": {"Ni–Ni": 2.46, "V–Ni": 2.46, "Ni–Sb": 2.59}, "neighbours": {"V": "12 Ni (8 at 2.46 and 4 at 2.59 Å) [cuboctahedron]", "Ni1": "8 Ni at 2.46 Å and 4 V at 2.59 Å [cuboctahedron]", "Ni2 and Ni3": "4 Sb at 2.59 Å and 8 Ni at 2.61 to 2.64 Å [cuboctahedron]", "Ni4": "2 V at 2.46 Å, 8 Ni (2 at 2.46, 4 at 2.59 and 2 at 2.64 Å) and 2 Sb at 2.64 Å [cuboctahedron]", "Ni5": "8 Ni (4 at 2.59, 2 at 2.61 and 2 at 2.62 Å) and 4 Sb at 2.61 Å [cuboctahedron]", "Sb1 and Sb2": "12 Ni at 2.59 to 2.64 Å [cuboctahedron]"}, "shortest_distances_of_other_pairs_Å": {"V–Sb": 3.55, "V–V": 3.66, "Sb–Sb": 3.66}, "lowest_mixture_of_other_formulas": [{"formula": "NiSb", "space_group": "P6_3/mmc", "share_of_atoms": 0.375, "formation_energy_eV_per_atom": -0.255, "structure_is_from": "the Materials Project"}, {"formula": "Ni", "share_of_atoms": 0.375}, {"formula": "VNi3", "space_group": "I4/mmm", "share_of_atoms": 0.25, "formation_energy_eV_per_atom": -0.223, "structure_is_from": "the Materials Project"}], "energy_above_that_mixture_meV_per_atom": 42}, "notes_on_the_results": {"notes": ["The magnetic order is undecided, since the lowest states are too close to rank with confidence. DFT often gives a metal weak moments that the real one lacks, so this one's may not be real."]}, "run_times": {"relaxation_and_ground_state": ["The learned potential PET-OMat, first guess at the structure, which DFT may not use (16 atoms): 9 s on 4 vCPUs (AMD EPYC).", "r²SCAN single point, 25 runs (16 atoms): from 16 s (256 k-points, light settings) to 2.2 min (256 k-points, spin-polarised, light settings) on 4 vCPUs, summing to 24 min.", "r²SCAN single point, 32 runs: from 18 s (16 atoms, 256 k-points, spin-polarised, light settings) to 4.3 min (32 atoms, 128 k-points, spin-polarised, light settings) on 16 vCPUs (AMD EPYC), summing to 39 min.", "r²SCAN relaxation (16 atoms, 196 k-points, spin-polarised, 5 steps): 24 s on 16 vCPUs (AMD EPYC).", "r²SCAN single point with band energies (16 atoms, 1,176 k-points, bands at 130 k-points, spin-polarised): 51 s on 16 vCPUs (AMD EPYC).", "r²SCAN single point with density of states (16 atoms, 98 k-points, 784-point k-mesh for the density of states, spin-polarised): 23 s on 16 vCPUs (AMD EPYC).", "r²SCAN+SOC single point with density of states (16 atoms, 98 k-points, 784-point k-mesh for the density of states): 89 s on 16 vCPUs (Intel Xeon).", "Together these used 13 vCPU-hours."]}}